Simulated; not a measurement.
{"subject": "Diffusion of one Ir adatom at a B step (with a triangular microfacet) of Hf(0001)", "series": ["Adatoms at a B step (with a triangular microfacet) of Hf(0001), in which the adatom changes", "Ir adatoms at a B step (with a triangular microfacet) of metals' close-packed faces, in which the substrate's metal changes"], "substrate": "The cell has Hf₁₀₈ and one adatom, in 9.48 × 22.45 Å at 90°, and is 26.1 Å high. It was cut from the hcp crystal (a = 3.160 Å in PBEsol, and r²SCAN+rVV10's c/a of 1.577), with close-packed rows along x, and its lowest 54 atoms are held. The slab is the vicinal (1 0 -1 8) face, whose straight steps have no kinks and lie only four or five rows apart. The clean slab was relaxed in each semilocal method, also from one random shake, which found nothing lower by over 0.02 eV. No other reconstruction was tried, whatever the real face does.", "method": {"PBEsol": "Plane-wave PAW in the DFT code, with a cutoff of 420 eV (the middle of a smooth one), 4 × 2 k-points shifted off Γ, Gaussian smearing of 0.15 eV extrapolated to zero, and a dipole correction. Sites and saddles were run without spin, unless a test of each found a lower magnetic state. Each site and saddle is converged to 0.03 eV/Å on DFT's own forces, and each saddle's DFT curvature along its path is negative or nearly zero, unless a doubt says otherwise. Forces had an SCF tolerance of 1e-6 eV an atom, which is looser than the default. Each energy had the default, and the program's search for lower electronic states. In a magnetic slab that search keeps the order of the slab's moments.", "r²SCAN+rVV10": "Converged in the same way at its own lattice constant (+0.8%), with a cutoff of 570 eV. Its points began at PBEsol's, and it had no search of its own for other sites or paths.", "RPBE": "Converged in the same way at its own lattice constant (+2.3%), with a cutoff of 420 eV. Its points began at PBEsol's, and it had no search of its own for other sites or paths.", "search": "The learned potential PET-MAD-S v1.6.0 and then PET-OMAD-S v1.0.0, corrected to this case's 42 PBEsol points, proposed the structures. From 23 unlike places it found 8 sites and traced 9 paths between sites, and 1 exchange with one surface atom, of which DFT followed the lowest if it came within about 0.6 eV of the hops. Every energy here is DFT's, but which sites a saddle joins, and the stability of each point in other directions, rest on that corrected potential.", "left_out": "The energies have no zero-point or thermal part, and no spin–orbit coupling. The cell is neutral, and the surface has no defects but those named."}, "known_errors": ["Against 5 measured barriers along steps, r²SCAN+rVV10's median error is 35% (0.27 eV), and against 10 measured Ehrlich–Schwoebel barriers it is 0.15 eV (120% of their mean size), with 0.68 eV the worst. PBEsol's are 39% and 136%, and RPBE's 30% and 98%. Always guessing the median measured value would err by 18% and 0.05 eV (44%), so both miss our marks. It was noticed afterwards that one measured descent probably counts from a trap at the step's brink. Counted so, r²SCAN+rVV10's median error falls to 0.10 eV (85%), which still misses. Real steps have kinks, at which descent can be easier. On flat faces, mostly of metals, r²SCAN+rVV10's barriers have a median error of 26% against 87 measurements, which misses our mark of 20%.", "Against 26 measured adsorption energies of metal atoms, nearly all on metals, r²SCAN+rVV10's median error is 26% (0.53 eV; always guessing the measured median gives 15%), and it binds too strongly in 21. That misses our mark of 10%.", "A harder search from other starts, begun on another potential, was made for 7 random cases of this sort (1 slower one had not ended, and may do worse). It changed none of 27 barriers by over 0.03 eV, and 1 more had a value in only one of the searches. Rearranged structures are only met by chance, and it met one over 0.1 eV below the usual search's lowest in none of those cases.", "In 4 random cases at steps, one more layer with a finer k-mesh and more vacuum changed barriers by a mean of 0.02 eV (4% of their mean size) and at most 0.05 eV, and adsorption energies by a mean of 0.01 eV (1% or less of their mean size) and at most 0.01 eV. It changed one case's Ehrlich–Schwoebel barriers by more, from +0.09 to -0.06 eV by a hop, and from -0.07 to -0.16 by exchange. Wider terraces weren't tried. "], "meanings": "An adsorption energy is from the clean slab and the free atom, and is negative where the atom binds. The terrace's hop runs along the step, between the first and second rows behind the edge's own. A barrier for descending counts from the lowest site at the brink, or from the terrace's if the brink has none. An Ehrlich–Schwoebel barrier is the descent's saddle less that of the terrace's hop. In an exchange the adatom takes the place of an atom of the edge, and pushes it out to the step's foot. Exchange on the terrace and along the foot isn't covered, though on some (100) faces it is the terrace's easier move.", "doubts": ["Some of these results are doubtful; see the notes after them."], "energies_eV": {"barrier for hopping on the terrace": {"PBEsol": 0.343, "r²SCAN+rVV10": 0.273, "RPBE": 0.323}, "barrier for hopping along the step's foot": {"PBEsol": 0.204, "r²SCAN+rVV10": 0.274, "RPBE": 0.227}, "barrier for descending by a hop": {"PBEsol": 2.07, "r²SCAN+rVV10": 2.028, "RPBE": 1.859}, "Ehrlich–Schwoebel barrier, by a hop": {"PBEsol": 1.597, "r²SCAN+rVV10": 1.552, "RPBE": 1.389}, "barrier for descending by exchange": {"PBEsol": 0.532, "r²SCAN+rVV10": 0.572, "RPBE": 0.715}, "Ehrlich–Schwoebel barrier, by exchange": {"PBEsol": 0.06, "r²SCAN+rVV10": 0.096, "RPBE": 0.245}, "energy at the step's foot, from the terrace": {"r²SCAN+rVV10": -0.828, "RPBE": -0.509}, "adsorption energy at the step's foot": {"PBEsol": -9.854, "r²SCAN+rVV10": -9.247, "RPBE": -8.296}, "adsorption energy in the rearranged structure": {"PBEsol": -10.104}}, "agreement_between_methods": ["The barrier for hopping along the step's foot spans 0.070 eV among these 3 methods, or 30% of their mean size.", "The adsorption energy at the step's foot spans 1.558 eV among these 3 methods, or 17% of their mean size.", "Of descent by a hop and descent by exchange, descent by exchange is lower in PBEsol, r²SCAN+rVV10 and RPBE.", "They agree on the sign of each energy that more than one of them gives."], "rates_per_second": {"about": "At 25, 100, 250 and 400 °C, for crossing one copy of that saddle from the site that its barrier counts from, by transition-state theory with no tunnelling or recrossing. Every method takes PBEsol's prefactors, which treat the adatom alone, on a held slab, as a quantum harmonic oscillator. The prefactors haven't been checked against measurements, and an error of 0.1 eV in a barrier changes a rate 49-fold at 25 °C and 5.6-fold at 400 °C.", "hopping on the terrace": {"prefactor": "2.6e12, 2.6e12, 2.5e12, 2.5e12 (from vibrations of 2.5, 2.7 and 4.9 THz at the site, and 3.0 and 4.6 THz across the saddle)", "PBEsol": "4.1e6, 6.0e7, 1.3e9, 6.9e9", "r²SCAN+rVV10": "6.2e7, 5.3e8, 6.0e9, 2.3e10", "RPBE": "8.9e6, 1.1e8, 2.0e9, 9.7e9", "fastest_over_slowest": "15, 8.8, 4.7, 3.3"}, "hopping along the step's foot": {"prefactor": "1.8e12, 1.8e12, 1.8e12, 1.8e12 (from vibrations of 2.3, 2.7 and 4.2 THz at the site, and 3.3 and 4.2 THz across the saddle)", "PBEsol": "6.5e8, 3.2e9, 2.0e10, 5.4e10", "r²SCAN+rVV10": "4.3e7, 3.6e8, 4.2e9, 1.6e10", "RPBE": "2.7e8, 1.6e9, 1.2e10, 3.6e10", "fastest_over_slowest": "15, 8.8, 4.7, 3.3"}, "descending by a hop": {"prefactor": "2.5e12, 2.4e12, 2.4e12, 2.4e12 (from vibrations of 2.6, 2.8 and 5.0 THz at the site, and 3.4 and 4.5 THz across the saddle)", "PBEsol": "2.5e-23, 2.7e-16, 2.8e-8, 7.7e-4", "r²SCAN+rVV10": "1.3e-22, 1.0e-15, 7.1e-8, 1.6e-3", "RPBE": "9.3e-20, 1.9e-13, 3.0e-6, 2.9e-2", "fastest_over_slowest": "3.7e3, 7.1e2, 1.1e2, 38"}, "descending by exchange": {"prefactor": "2.6e12, 2.6e12, 2.5e12, 2.5e12 (assumed to be that for hopping on the terrace, so these rates may be tenfold off or more)", "PBEsol": "2.6e3, 1.7e5, 1.9e7, 2.6e8", "r²SCAN+rVV10": "5.5e2, 4.8e4, 7.9e6, 1.3e8", "RPBE": "2.1e0, 5.6e2, 3.3e5, 1.1e7", "fastest_over_slowest": "1.2e3, 3.0e2, 58, 23"}}, "sites_and_saddles_in_PBEsol": {"terrace site": {"nearest_neighbours_A": "1 Hf at 2.50, 2 Hf at 2.52", "distance_beyond_the_edge's_row_A": -3.6, "height_over_the_edge's_row_A": 1.85, "most_displaced_atom_of_the_slab": "Hf, by 0.06 Å", "adatom's_Hirshfeld_moment_muB": 0.0, "change_in_the_work_function_eV": 0.0, "atoms_around_the_adatom_A": "Ir 0.00 0.00 0.00; Hf 0.00 -1.38 -2.08; Hf -1.56 1.32 -1.47; Hf 1.56 1.32 -1.47; Hf 3.15 -1.41 -2.07; Hf -3.15 -1.41 -2.07; Hf 0.00 3.95 -1.02"}, "saddle on the terrace": {"energy_over_the_terrace_site_eV": 0.343, "nearest_neighbours_A": "1 Hf at 2.48, 1 Hf at 2.49, 1 Hf at 2.63", "distance_beyond_the_edge's_row_A": -4.27, "height_over_the_edge's_row_A": 1.81, "most_displaced_atom_of_the_slab": "Hf, by 0.18 Å", "adatom's_Hirshfeld_moment_muB": 0.0, "change_in_the_work_function_eV": 0.01, "adatom's_rough_share_of_the_motion_along_the_path": 0.66, "atoms_around_the_adatom_A": "Ir 0.00 0.00 0.00; Hf 1.30 -0.79 -1.96; Hf -0.37 2.07 -1.33; Hf -1.81 -0.72 -1.76; Hf 2.78 1.96 -1.25; Hf -0.32 0.66 -4.09"}, "site at the brink": {"energy_over_the_terrace_site_eV": -0.129, "nearest_neighbours_A": "2 Hf at 2.49, 1 Hf at 2.51", "distance_beyond_the_edge's_row_A": -0.83, "height_over_the_edge's_row_A": 1.78, "most_displaced_atom_of_the_slab": "Hf, by 0.08 Å", "adatom's_Hirshfeld_moment_muB": 0.0, "change_in_the_work_function_eV": 0.08, "atoms_around_the_adatom_A": "Ir 0.00 0.00 0.00; Hf -1.57 1.24 -1.48; Hf 1.57 1.24 -1.48; Hf 0.00 -1.43 -2.06; Hf 3.16 -1.36 -2.01; Hf -3.16 -1.36 -2.01"}, "saddle of the descent by a hop": {"energy_over_the_terrace_site_eV": 1.941, "nearest_neighbours_A": "2 Hf at 2.40", "distance_beyond_the_edge's_row_A": 1.11, "height_over_the_edge's_row_A": 1.42, "most_displaced_atom_of_the_slab": "Hf, by 0.12 Å", "adatom's_Hirshfeld_moment_muB": 0.0, "change_in_the_work_function_eV": 0.15, "adatom's_rough_share_of_the_motion_along_the_path": 0.91, "atoms_around_the_adatom_A": "Ir 0.00 0.00 0.00; Hf 1.67 -0.71 -1.58; Hf -1.67 -0.71 -1.58; Hf 0.00 0.63 -3.75; Hf 0.00 -3.42 -2.10; Hf 1.59 3.26 -3.07; Hf -1.59 3.26 -3.07"}, "saddle of the descent by exchange": {"energy_over_the_terrace_site_eV": 0.403, "nearest_neighbours_A": "1 Hf at 2.50, 1 Hf at 2.52, 1 Hf at 2.67, 1 Hf at 2.68", "distance_beyond_the_edge's_row_A": -1.11, "height_over_the_edge's_row_A": 1.16, "most_displaced_atom_of_the_slab": "Hf, by 0.97 Å, with its neighbours 1 Ir at 2.50, 1 Hf at 2.83, 1 Hf at 2.90, 1 Hf at 3.07, 1 Hf at 3.11, 1 Hf at 3.19 Å", "adatom's_Hirshfeld_moment_muB": 0.0, "change_in_the_work_function_eV": 0.05, "adatom's_rough_share_of_the_motion_along_the_path": 0.34, "atoms_around_the_adatom_A": "Ir 0.00 0.00 0.00; Hf -0.65 2.28 -0.80; Hf 1.34 -1.64 -1.38; Hf 2.21 1.18 -0.93; Hf -2.03 -1.25 -1.22; Hf -0.32 0.18 -3.17; Hf -3.64 1.42 -0.91"}, "site at the step's foot": {"nearest_neighbours_A": "1 Hf at 2.47, 2 Hf at 2.67, 2 Hf at 2.78", "distance_beyond_the_edge's_row_A": 2.19, "height_over_the_edge's_row_A": -0.46, "most_displaced_atom_of_the_slab": "Hf, by 0.17 Å", "adatom's_Hirshfeld_moment_muB": 0.0, "change_in_the_work_function_eV": 0.11, "atoms_around_the_adatom_A": "Ir 0.00 0.00 0.00; Hf 0.00 -0.88 -2.30; Hf -1.55 -2.18 0.02; Hf 1.55 -2.18 0.02; Hf 1.56 1.79 -1.43; Hf -1.56 1.79 -1.43; Hf 3.22 -0.89 -2.14; Hf -3.22 -0.89 -2.14"}, "saddle along the step's foot": {"energy_over_the_terrace_site_eV": -0.525, "nearest_neighbours_A": "1 Hf at 2.48, 1 Hf at 2.52, 1 Hf at 2.60", "distance_beyond_the_edge's_row_A": 2.11, "height_over_the_edge's_row_A": -0.53, "most_displaced_atom_of_the_slab": "Hf, by 0.28 Å", "adatom's_Hirshfeld_moment_muB": 0.0, "change_in_the_work_function_eV": 0.07, "adatom's_rough_share_of_the_motion_along_the_path": 0.8, "atoms_around_the_adatom_A": "Ir 0.00 0.00 0.00; Hf -0.87 -0.80 -2.18; Hf 0.76 -2.40 0.22; Hf 0.76 2.00 -1.48; Hf 2.24 -0.75 -1.87; Hf -2.34 -2.08 0.04; Hf -2.32 1.74 -1.32"}, "rearranged structure": {"energy_over_the_terrace_site_eV": -0.978, "nearest_neighbours_A": "1 Hf at 2.56, 1 Hf at 2.63, 2 Hf at 2.65, 1 Hf at 2.72", "distance_beyond_the_edge's_row_A": -0.39, "height_over_the_edge's_row_A": -0.2, "most_displaced_atom_of_the_slab": "Hf, by 2.05 Å, with its neighbours 1 Ir at 2.56, 1 Hf at 2.87, 1 Hf at 2.91, 1 Hf at 3.10, 1 Hf at 3.18 Å", "adatom's_Hirshfeld_moment_muB": 0.0, "change_in_the_work_function_eV": -0.08, "atoms_around_the_adatom_A": "Ir 0.00 0.00 0.00; Hf -0.86 2.32 0.64; Hf -0.57 -0.97 -2.38; Hf 2.59 0.33 0.42; Hf 1.13 -2.39 -0.14; Hf 1.05 1.80 -1.75; Hf -2.07 -2.35 -0.23; Hf -3.30 0.32 0.23; Hf -2.09 1.78 -1.90; Hf 2.56 -0.91 -2.29"}}, "clean_surface": {"work_function_eV": {"PBEsol": 4.03, "r²SCAN+rVV10": 4.02, "RPBE": 3.82}, "largest_Hirshfeld_moment_of_an_atom_muB": {"PBEsol": 0.0, "r²SCAN+rVV10": 0.84, "RPBE": 0.0}}, "free_atom": {"moment_muB": {"PBEsol": 3.0, "r²SCAN+rVV10": 3.0, "RPBE": 3.0}}, "notes_on_the_results": {"doubts": ["The search met a structure in which the atom has gone beneath the surface, or displaced or reacted with its atoms, and which is 0.25 eV lower in PBEsol. So any barriers are those of a metastable adatom. In PBEsol that structure is the exchange's end.", "For the saddle of the descent by a hop and saddle of the descent by exchange, the program warned in r²SCAN+rVV10 that a lower magnetic order may exist.", "For the site at the brink, the program warned in r²SCAN+rVV10 that it couldn't confirm the electronic state as the lowest.", "For the site at the brink and saddle of the descent by a hop, the program warned in RPBE that it couldn't rule out a lower magnetic state.", "The clean slab is magnetic in r²SCAN+rVV10 (up to 0.84 μB on an atom), but not in PBEsol and RPBE. That magnetism may be an error of the functional, which its values then carry."]}, "run_times": ["r²SCAN+rVV10 relaxation of a bulk metal in the DFT code (2 atoms): 16 s on 8 vCPUs (AMD EPYC).", "r²SCAN+rVV10 relaxation of a clean slab (108 atoms): 656 s on one H100.", "PBEsol relaxation of a bulk metal in the DFT code (2 atoms): 10 s on 8 vCPUs (AMD EPYC).", "PBEsol relaxation of a clean slab, 2 runs (108 atoms): 37 to 56 s each on one H100.", "search for sites and paths on the learned potential PET-MAD-S v1.6.0 (109 atoms): 597 s on 8 vCPUs (Intel Xeon).", "PBEsol single points that steer the search in the DFT code, 9 runs (109 atoms): 27 to 55 s each on one H100.", "search for sites and paths on the learned potential PET-OMAD-S v1.0.0, corrected to the DFT points so far, 4 runs (109 atoms): 205 to 563 s each on 8 vCPUs (AMD EPYC).", "PBEsol points that settle a minimum, and its search for lower states, in the DFT code, 5 runs (109 atoms): 65 to 84 s each on one H100.", "PBEsol points that settle a saddle, and its search for lower states, in the DFT code, 4 runs (109 atoms): 74 to 89 s each on one H100.", "PBEsol single point of a clean slab, with the search for lower states, in the DFT code (108 atoms): 53 s on one H100.", "PBEsol states of a free atom in the DFT code (1 atoms): 30 s on 8 vCPUs (AMD EPYC).", "PBEsol single points for the adatom's vibrations in the DFT code, 6 runs (109 atoms): 48 to 49 s each on one H100.", "r²SCAN+rVV10 single point of a clean slab, with the search for lower states, in the DFT code (108 atoms): 274 s on one H100.", "r²SCAN+rVV10 states of a free atom in the DFT code (1 atoms): 242 s on 8 vCPUs (AMD EPYC).", "r²SCAN+rVV10 points that settle a minimum, and its search for lower states, in the DFT code, 3 runs (109 atoms): 375 to 504 s each on one H100.", "r²SCAN+rVV10 points that settle a saddle, and its search for lower states, in the DFT code, 4 runs (109 atoms): 394 to 901 s each on one H100.", "RPBE relaxation of a bulk metal in the DFT code (2 atoms): 22 s on 8 vCPUs (AMD EPYC).", "RPBE relaxation of a clean slab, 2 runs (108 atoms): 85 to 247 s each on one H100.", "RPBE single point of a clean slab, with the search for lower states, in the DFT code (108 atoms): 235 s on one H100.", "RPBE states of a free atom in the DFT code (1 atoms): 49 s on 8 vCPUs (AMD EPYC).", "RPBE points that settle a minimum, and its search for lower states, in the DFT code, 3 runs (109 atoms): 201 to 259 s each on one H100.", "RPBE points that settle a saddle, and its search for lower states, in the DFT code, 4 runs (109 atoms): 240 to 300 s each on one H100."]}